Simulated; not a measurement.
{"formula": "Sc2Nb3Ge3", "space_group": "Amm2", "property": "electric field gradients and quadrupole couplings", "method": {"name": "r²SCAN", "program": "dft", "known_error": "In our tests on 74 crystals, 83 quadrupole couplings of various elements lay typically 10% from the measured ones, and within 25% four times in five, though small ones can be far off."}, "notes": ["The gradients are for atoms at rest. Vzz is the tensor's principal value of largest size. A coupling is the size of eQVzz/h, for the isotope's tabulated quadrupole moment Q (Stone, IAEA, INDC(NDS)-0833, 2021). A site's number counts its element's sites in the structure's order."], "structure": {"cell": {"a": 5.413, "b": 13.654, "c": 7.782}, "sites": [["Sc", "2a", 0, 0, 0.0026], ["Sc", "2b", 0.5, 0, 0.5], ["Sc", "4d", 0, 0.1269, 0.3752], ["Nb", "4e", 0.5, 0.134, 0.1131], ["Nb", "8f", 0.25, 0.167, 0.7484], ["Ge", "2a", 0, 0, 0.6405], ["Ge", "2b", 0.5, 0, 0.8625], ["Ge", "4d", 0, 0.1949, 0.0528], ["Ge", "4e", 0.5, 0.1928, 0.4401]], "relaxed_in": "r²SCAN", "starting_structure": "a calculated one from the Materials Project"}, "values": {"sites": {"Sc1": {"Vzz_1e21_V_per_m2": -2.24, "asymmetry": 0.38, "isotope": "45Sc", "quadrupole_coupling_size_MHz": 11.9, "highest_NQR_line_MHz": 2.52}, "Sc2": {"Vzz_1e21_V_per_m2": -2.6, "asymmetry": 0.11, "isotope": "45Sc", "quadrupole_coupling_size_MHz": 13.8, "highest_NQR_line_MHz": 2.96}, "Sc3": {"Vzz_1e21_V_per_m2": -2.64, "asymmetry": 0.09, "isotope": "45Sc", "quadrupole_coupling_size_MHz": 14.0, "highest_NQR_line_MHz": 3.01}, "Nb1": {"Vzz_1e21_V_per_m2": -6.93, "asymmetry": 0.16, "Vzz_axis": "towards a neighbouring Ge", "isotope": "93Nb", "quadrupole_coupling_size_MHz": 53.6, "highest_NQR_line_MHz": 8.92}, "Nb2": {"Vzz_1e21_V_per_m2": -4.11, "asymmetry": 0.53, "Vzz_axis": "towards a neighbouring Nb", "isotope": "93Nb", "quadrupole_coupling_size_MHz": 31.8, "highest_NQR_line_MHz": 5.17}, "Ge1": {"Vzz_1e21_V_per_m2": 7.41, "asymmetry": 0.47, "isotope": "73Ge", "quadrupole_coupling_size_MHz": 35.1, "highest_NQR_line_MHz": 5.75}, "Ge2": {"Vzz_1e21_V_per_m2": 7.8, "asymmetry": 0.72, "isotope": "73Ge", "quadrupole_coupling_size_MHz": 37.0, "highest_NQR_line_MHz": 5.9}, "Ge3": {"Vzz_1e21_V_per_m2": 7.23, "asymmetry": 0.5, "isotope": "73Ge", "quadrupole_coupling_size_MHz": 34.3, "highest_NQR_line_MHz": 5.6}, "Ge4": {"Vzz_1e21_V_per_m2": 6.48, "asymmetry": 0.55, "isotope": "73Ge", "quadrupole_coupling_size_MHz": 30.7, "highest_NQR_line_MHz": 4.99}}}, "ground_state": {"method": "r²SCAN", "program": "dft", "energy_above_hull_meV_per_atom": 17, "magnetic_order": "none"}, "notes_on_the_results": {"notes": ["By Löwdin's projections, Nb1's d orbitals hold 4.32 electrons, and dxy + dx²−y² − (dxz + dyz)/2 − dz² is −0.20, with z along the axis of Vzz; Nb2's d orbitals hold 4.39 electrons, and dxy + dx²−y² − (dxz + dyz)/2 − dz² is −0.12, with z along the axis of Vzz. These counts move charge from anions to cations, so they compare only between sites with like neighbours, and to about 0.03 electron. A positive imbalance makes Vzz more positive, but uneven p orbitals, which aren't counted, often outweigh it.", "At Sc1, Sc2, Sc3, Ge1, Ge2, Ge3 and Ge4, a coarser mesh of k-points may change the gradient by up to a quarter, or by 0.04 × 10²¹ V/m² where it is small."]}, "run_times": {"this_property": ["r²SCAN single point with electric field gradients, 2 runs (16 atoms): 25 s (320 k-points) and 36 s (648 k-points) on 16 vCPUs (AMD EPYC).", "r²SCAN single point (16 atoms, 320 k-points): 35 s on 16 vCPUs (AMD EPYC).", "Together these used 26 vCPU-minutes."]}}